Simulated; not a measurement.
{"formula": "Ag2TeI8", "space_group": "C2/m", "property": "relaxed structure and formation energy", "method": {"name": "r²SCAN+rVV10", "program": "dft", "known_error": "On layered crystals in our tests, it missed measured formation enthalpies by 0.08 eV per atom and volumes by 1.9% on average. Its competing phases and elements may have used any of our builds. Put on one zero, their energies agreed within 0.13 meV per atom in nine of ten, but about one magnetic run in fifty ended in another state."}, "notes": ["The values with spin–orbit coupling rest on a further run, with no atom moved. All the others leave it out.", "The hull is built from a list of measured and predicted phases of these elements, in the same method. Most of those were relaxed by a learned potential and then loosely by DFT, which in a few left the potential's cell as it was.", "In our tests the cohesive energies of 22 transition metals missed by 0.4 eV per atom on average, and a compound carries its elements' errors in proportion.", "A label such as I1 counts that element's sites, in the structure's order.", "The formation energy is relative to fcc Ag, trigonal Te and solid I₂.", "r²SCAN+rVV10 puts Cu's and Ag's filled d levels too high, so such a compound's gap is typically 1 to 2 eV too narrow, and can close.", "With spin–orbit coupling a gap in r²SCAN+rVV10 is usually too narrow, so it needn't be nearer the real one than the gap without."], "caution": "Some of these results are doubtful; see the notes after them.", "values": {"formation_energy_eV_per_atom": -0.098, "energy_above_hull_meV_per_atom": 59, "cohesive_energy_eV_per_atom": 1.96, "band_gap_eV": 0.75, "gap_is_direct": false, "least_direct_gap_eV": 0.82, "density_g_per_cm3": 5.0, "volume_Å3_per_atom": 40.99, "magnetic_order": "none", "formation_energy_with_spin_orbit_eV_per_atom": -0.09, "band_gap_with_spin_orbit_eV": 0.63, "least_direct_gap_with_spin_orbit_eV": 0.71, "dimensions_of_bonding": 2, "is_polar": false, "nearest_neighbours_Å": {"Ag–I": 2.76, "I–I": 2.76, "Te–I": 2.94}, "neighbours": {"Ag": "4 I (1 at 2.76, 2 at 2.83 and 1 at 3.04 Å) and 1 Ag at 3.01 Å [AgI₄, with angles of 75, 95, 99 and 130°]", "Te": "6 I (4 at 2.94 and 2 at 3.00 Å) [TeI₆ octahedron, angles 87 to 93°]", "I1": "1 Ag at 2.76 Å and 1 Te at 3.00 Å (Ag–I–Te 89°)", "I2": "1 I at 2.76 Å and 1 Ag at 3.04 Å (I–I–Ag 146°)", "I3": "1 Ag at 2.83 Å and 1 Te at 2.94 Å (Ag–I–Te 84°)"}, "lowest_mixture_of_other_formulas": [{"formula": "TeI4", "space_group": "Pnma", "share_of_atoms": 0.455, "formation_energy_eV_per_atom": -0.13, "structure_is_from": "the Materials Project"}, {"formula": "AgI", "space_group": "P6_3mc", "share_of_atoms": 0.364, "formation_energy_eV_per_atom": -0.269, "structure_is_from": "the Materials Project"}, {"formula": "I2", "share_of_atoms": 0.182}], "energy_above_that_mixture_meV_per_atom": 59}, "structure": {"cell": {"a": 11.587, "b": 11.346, "c": 7.296, "beta": 109.91}, "sites": [["Ag", "4i", 0.1378, 0, 0.5873], ["Te", "2a", 0, 0, 0], ["I", "4i", 0.2502, 0, 0.3083], ["I", "4i", 0.4112, 0, 0.8168], ["I", "8j", 0.0814, 0.1889, 0.7953]], "relaxed_in": "r²SCAN+rVV10", "before_relaxation": {"source": "a calculated one from the Alexandria database", "space_group": "C2/m", "cell": {"a": 12.905, "b": 12.353, "c": 7.428, "beta": 112.36}, "sites": [["Ag", "4i", 0.169, 0, 0.6553], ["Te", "2a", 0, 0, 0], ["I", "4i", 0.2281, 0, 0.3306], ["I", "4i", 0.4153, 0, 0.8127], ["I", "8j", 0.0826, 0.1724, 0.8107]]}}, "notes_on_the_results": {"notes": ["DFT reaches this structure both by itself and after a learned potential has taken the relaxation's first steps. No distortion of lower symmetry was looked for, except any that an order of spins or orbitals brings, so the crystal may be unstable against one.", "The crystal's relaxation moved far from the starting structure.", "Through its 4 I, Ag shares an edge with 1 Te, and a corner with 1 Te. Through its 6 I, Te shares edges with 2 Ag, and corners with 2 Ag.", "The strongest bonds, judged by their lengths, form layers, and the shortest contact between those is I–I at 4.07 Å.", "No lower state came from starting with parallel or opposed spins.", "The band gap is indirect, from a point near k = (0.04, 0, 0.33) to the zone-boundary point k = (1, 0, −0.5). The least direct gap lies at the zone-boundary point k = (0, 0, 0.5). Here k is in the reciprocal axes of the conventional cell."]}, "run_times": {"relaxation_and_ground_state": ["The learned potential PET-MAD, first guess at the structure, which DFT may not use (11 atoms): 13 s on 4 vCPUs (AMD EPYC).", "r²SCAN+rVV10 single point, 4 runs (11 atoms): from 9 s (36 k-points, light settings) to 36 s (18 k-points, spin-polarised) on 4 vCPUs (Intel Xeon), summing to 86 s.", "r²SCAN+rVV10 single point, 2 runs (11 atoms): 12 s (36 k-points, spin-polarised, light settings) and 13 s (96 k-points) on 16 vCPUs (Intel Xeon).", "r²SCAN+rVV10 relaxation, 5 runs (11 atoms): from 13 s (18 k-points, 8 steps) to 32 s (36 k-points, 10 steps) on 16 vCPUs (Intel Xeon), summing to 90 s.", "r²SCAN+rVV10 single point with band energies, 3 runs (11 atoms, 48 k-points): from 16 s (bands at 34 k-points) to 22 s (bands at 106 k-points) on 16 vCPUs (Intel Xeon), summing to 58 s.", "r²SCAN+rVV10+SOC single point with band energies, 2 runs (11 atoms, 36 k-points): 10 s (with a search for the band edges over many further k-points) and 32 s (bands at 13 k-points) on 16 vCPUs.", "Together these used 64 vCPU-minutes."]}}